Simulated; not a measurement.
{"formula": "Nb4VW3", "space_group": "Pmmn", "property": "electric field gradients and quadrupole couplings", "method": {"name": "r²SCAN", "program": "dft", "known_error": "In our tests on 74 crystals, none a known magnet or with a U, 83 quadrupole couplings lay typically 10% from the measured ones, but small ones can be far off, and in four salts with nearly degenerate d orbitals Fe's Mössbauer splittings were mostly 1.6 to 3 times too large."}, "notes": ["The gradients are for atoms at rest. Vzz is the tensor's principal value of largest size. A coupling is the size of eQVzz/h, for the isotope's tabulated quadrupole moment Q (Stone, IAEA, INDC(NDS)-0833, 2021). A site's number counts its element's sites in the structure's order.", "Spin–orbit coupling is left out, which can move the gradients at and beside W. In our tests it moved some heavy elements' by next to nothing, and Bi's in Bi₂Se₃ by over half.", "We haven't compared a gradient at W1 and W2 with measurement, so the known error doesn't cover it.", "The gradients are those of the magnetic state, whose order, uneven filling of the orbitals or slight distortion can give a site a gradient or an asymmetry that the structure's symmetry forbids. Where it makes a site's atoms differ, the largest is given. An NQR line leaves out the hyperfine field of that order, which would split it."], "caution": "Some of these results are doubtful; see the notes after them.", "structure": {"origin_choice": 2, "cell": {"a": 4.528, "b": 9.029, "c": 6.476}, "sites": [["Nb", "2a", 0.25, 0.25, 0.1325], ["Nb", "2b", 0.25, 0.75, 0.1336], ["Nb", "4e", 0.25, 0.0007, 0.8691], ["V", "2a", 0.25, 0.25, 0.6146], ["W", "2b", 0.25, 0.75, 0.6185], ["W", "4e", 0.25, 0.5012, 0.3824]], "relaxed_in": "r²SCAN", "starting_structure": "a calculated one from the Alexandria database"}, "values": {"sites": {"Nb1": {"Vzz_1e21_V_per_m2": 0.9, "asymmetry": 0.83, "Vzz_axis": "along c", "isotope": "93Nb", "quadrupole_coupling_size_MHz": 6.98, "highest_NQR_line_MHz": 1.1}, "Nb2": {"Vzz_1e21_V_per_m2": -2.25, "asymmetry": 0.64, "Vzz_axis": "along b", "isotope": "93Nb", "quadrupole_coupling_size_MHz": 17.4, "highest_NQR_line_MHz": 2.81}, "Nb3": {"Vzz_1e21_V_per_m2": 1.22, "asymmetry": 0.98, "isotope": "93Nb", "quadrupole_coupling_size_MHz": 9.46, "highest_NQR_line_MHz": 1.45}, "V": {"Vzz_1e21_V_per_m2": null}, "W1": {"Vzz_1e21_V_per_m2": 4.23, "asymmetry": 0.37}, "W2": {"Vzz_1e21_V_per_m2": 3.85, "asymmetry": 0.53}}}, "ground_state": {"method": "r²SCAN", "program": "dft", "energy_above_hull_meV_per_atom": 44, "magnetic_order": "antiferromagnetic", "kind_of_order_is_decided_in_this_method": false}, "notes_on_the_results": {"notes": ["In 10²¹ V/m², Vzz comes out as −0.19 (asymmetry 0.67) at V. That isn't given as a value, since it changes much with the k-points.", "At Nb1, a coarser mesh of k-points changes the gradient by 6%.", "At Nb2, a coarser mesh of k-points changes the gradient by 6%.", "At Nb3, a coarser mesh of k-points changes the gradient by 8%.", "By Löwdin's projections, Nb1's d orbitals hold 4.41 electrons, and dxy + dx²−y² − (dxz + dyz)/2 − dz² is +0.02, with z along the axis of Vzz; Nb2's d orbitals hold 4.41 electrons, and dxy + dx²−y² − (dxz + dyz)/2 − dz² is −0.04, with z along the axis of Vzz; Nb3's d orbitals hold 4.40 electrons, and dxy + dx²−y² − (dxz + dyz)/2 − dz² is 0.00, with z along the axis of Vzz. These counts move charge from anions to cations, so they compare only between sites with like neighbours, and to about 0.03 electron. A positive imbalance makes Vzz more positive, but uneven p orbitals, which aren't counted, often outweigh it.", "At W1 and W2, a coarser mesh of k-points may change the gradient by up to a quarter, or by 0.04 × 10²¹ V/m² where it is small.", "Where the asymmetry is near 1, Vzz's sign and axis say little.", "The remaining notes are on the crystal's structure and ground state.", "The magnetic order is undecided, since the lowest states are too close to rank with confidence. DFT often gives a metal weak moments that the real one lacks, so this one's may not be real."]}, "run_times": {"this_property": ["r²SCAN single point with electric field gradients, 2 runs (32 atoms, spin-polarised): 1.7 min (120 k-points) and 4.5 min (192 k-points) on 16 vCPUs (Intel Xeon).", "r²SCAN single point (32 atoms, 168 k-points, spin-polarised): 3.3 min on 16 vCPUs (Intel Xeon).", "Together these used 2.6 vCPU-hours."]}}